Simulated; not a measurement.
{"formula": "Sr2Mg6Sn3", "space_group": "P-62m", "property": "relaxed structure and formation energy", "method": {"name": "r²SCAN", "program": "dft", "known_error": "On alloys and other crystals with few anions or none in our tests, it missed measured formation enthalpies by 0.05 eV per atom and volumes by 1.5% on average. Its competing phases and elements may have used any of our builds. Put on one zero, their energies agreed within 0.13 meV per atom in nine of ten, but about one magnetic run in fifty ended in another state."}, "notes": ["A learned potential took the relaxation's first steps, and DFT finished it. No distortion of lower symmetry was looked for, except any that an order of spins or orbitals brings, so the crystal may be unstable against one.", "The values with spin–orbit coupling rest on a further run, with no atom moved. All the others leave it out.", "The hull is built from a list of measured and predicted phases of these elements, in the same method. Most of those were relaxed by a learned potential and then loosely by DFT, which in a few left the potential's cell as it was.", "The states at the Fermi level are averaged over about 0.1 eV.", "A label such as Mg1 counts that element's sites, in the structure's order.", "The formation energy is relative to fcc Sr (ferromagnetic in r²SCAN, unlike the real metal; the moments lower that metal by about 8 meV per Sr atom), hcp Mg and grey Sn.", "Our list of phases has no other structure of this formula, so none was compared.", "r²SCAN puts grey tin, the reference for Sn, about 0.1 eV per atom too far below white tin, the metal (against the real difference in Mehl et al., arXiv:2010.07168). So a metal's formation energy can be about 0.1 eV too high for each Sn atom, as our fit to measured intermetallics also finds, with a wide scatter. That changes its energy above the hull only where elemental Sn is a competing phase."], "values": {"formation_energy_eV_per_atom": -0.384, "energy_above_hull_meV_per_atom": 51, "cohesive_energy_eV_per_atom": 2.53, "band_gap_eV": 0.0, "states_at_fermi_level_per_eV_per_atom": 0.28, "unenhanced_sommerfeld_coefficient_mJ_per_K2_per_mol_of_atoms": 0.66, "density_g_per_cm3": 3.63, "volume_Å3_per_atom": 28.2, "magnetic_order": "none", "formation_energy_with_spin_orbit_eV_per_atom": -0.385, "band_gap_with_spin_orbit_eV": 0.0, "states_at_fermi_level_with_spin_orbit_per_eV_per_atom": 0.28, "dimensions_of_bonding": 3, "is_polar": false, "nearest_neighbours_Å": {"Mg–Sn": 2.84, "Sr–Sn": 3.61}, "neighbours": {"Sr": "6 Sn at 3.61 Å and 9 Mg (3 at 3.63 and 6 at 3.91 Å)", "Mg1": "2 Sn at 2.84 Å, 6 Mg (2 at 2.97 and 4 at 3.25 Å) and 2 Sr at 3.63 Å", "Mg2": "3 Sn (1 at 2.90 and 2 at 2.97 Å), 4 Mg at 3.25 Å and 4 Sr at 3.91 Å", "Sn": "5 Mg (2 at 2.84, 1 at 2.90 and 2 at 2.97 Å) and 4 Sr at 3.61 Å"}, "lowest_mixture_of_other_formulas": [{"formula": "SrMgSn", "space_group": "Pnma", "share_of_atoms": 0.545, "formation_energy_eV_per_atom": -0.667, "structure_is_from": "the Materials Project"}, {"formula": "Mg2Sn", "space_group": "Fm-3m", "share_of_atoms": 0.273, "formation_energy_eV_per_atom": -0.26, "structure_is_from": "the Materials Project"}, {"formula": "Mg", "share_of_atoms": 0.182}], "energy_above_that_mixture_meV_per_atom": 51}, "structure": {"cell": {"a": 8.683, "c": 4.75}, "sites": [["Sr", "2c", "1/3", "2/3", 0], ["Mg", "3f", 0.1978, 0, 0], ["Mg", "3g", 0.7121, 0, 0.5], ["Sn", "3g", 0.3777, 0, 0.5]], "relaxed_in": "r²SCAN", "before_relaxation": {"source": "a calculated one from the Alexandria database", "space_group": "P-62m", "cell": {"a": 8.706, "c": 4.768}, "sites": [["Sr", "2c", "1/3", "2/3", 0], ["Mg", "3f", 0.1974, 0, 0], ["Mg", "3g", 0.7149, 0, 0.5], ["Sn", "3g", 0.3803, 0, 0.5]]}}, "notes_on_the_results": {"notes": ["The relaxed crystal is itself among the listed phases, one from Alexandria.", "No moments survive from a start with parallel spins.", "Its electrons could fill whole bands, but these overlap the next by at least 1.70 eV."]}, "run_times": {"relaxation_and_ground_state": ["The learned potential PET-MAD, first guess at the structure, which DFT may not use (11 atoms): 14 s on 4 vCPUs (AMD EPYC).", "r²SCAN single point, 4 runs (11 atoms): from 13 s (128 k-points, light settings) to 41 s (45 k-points, spin-polarised) on 4 vCPUs (Intel Xeon), summing to 1.9 min.", "r²SCAN relaxation (11 atoms, 200 k-points, 4 steps): 15 s on 16 vCPUs (Intel Xeon).", "r²SCAN single point with band energies (11 atoms, 200 k-points, bands at 88 k-points): 14 s on 16 vCPUs (AMD EPYC).", "r²SCAN single point with density of states (11 atoms, 96 k-points, 768-point k-mesh for the density of states): 33 s on 4 vCPUs (Intel Xeon).", "r²SCAN+SOC single point with density of states (11 atoms, 96 k-points, 768-point k-mesh for the density of states): 33 s on 16 vCPUs (Intel Xeon).", "Together these used 27 vCPU-minutes."]}}